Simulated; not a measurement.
{"formula": "Sc2W4Ga3C3", "space_group": "C2/c", "property": "plasma frequency and Fermi velocity", "method": {"name": "r²SCAN", "program": "The DFT code and BoltzTraP2 26.3.1", "known_error": "In our tests on 28 metals, its plasma frequencies missed the measured ones by 13% in the median and were mostly too high, most of all in the magnets Fe and FeSn, at 1.7 and 2.6 times the measured."}, "notes": ["BoltzTraP2 interpolated the bands from 3589 irreducible k-points. The sums over the Fermi surface are at 300 K, without spin–orbit coupling. The plasma frequency is Drude's, unscreened. All electrons are taken to have one mean free path λ, which isn't calculated. Correlations that make electrons heavier are left out."], "structure": {"cell": {"a": 9.334, "b": 5.409, "c": 13.701, "beta": 103.85}, "sites": [["Sc", "8f", 0.0414, 0.0807, 0.8898], ["W", "8f", 0.1111, 0.4069, 0.08], ["W", "8f", 0.227, 0.4217, 0.4201], ["Ga", "4e", 0, 0.4645, 0.25], ["Ga", "8f", 0.226, 0.1393, 0.2516], ["C", "4c", 0.25, 0.25, 0], ["C", "8f", 0.0832, 0.2494, 0.4998]], "relaxed_in": "r²SCAN", "starting_structure": "a calculated one from the Open Quantum Materials Database"}, "values": {"plasma_frequency_eV": 2.57, "rms_fermi_velocity_1e5_m_per_s": 2.9, "resistivity_times_mean_free_path_1e-16_ohm_m2": 22.9, "lowest_plasma_frequency_eV": 2.22, "highest_plasma_frequency_eV": 2.91, "resistivity_times_mean_free_path_along_best_axis_1e-16_ohm_m2": 17.7, "resistivity_times_mean_free_path_along_worst_axis_1e-16_ohm_m2": 29.8}, "ground_state": {"method": "r²SCAN", "program": "dft", "energy_above_hull_meV_per_atom": 28, "magnetic_order": "none"}, "notes_on_the_results": {"notes": ["The plasma frequency is 2.91 eV along b, 2.53 at 6° from the normal to the bc plane and 2.22 at 6° from c, with a root mean square of 2.57. On their own k-mesh, these sums have 0.42 states per eV and atom at the Fermi level.", "The resistivity times λ is 17.7 × 10⁻¹⁶ Ω m² along b, 24.3 at 6° from the normal to the bc plane and 29.8 at 6° from c, with a harmonic mean of 22.9."]}, "run_times": {"this_property": ["r²SCAN single point with band energies, 12 runs (24 atoms, 144 k-points): from 28 s (bands at 70 k-points) to 3.8 min (bands at 1,196 k-points) on 16 vCPUs (Intel Xeon), summing to 20 min.", "BoltzTraP2, band interpolation and Boltzmann transport, 4 runs (24 atoms): from 2 s (8 bands, 70 irreducible k-points) to 9 s (9 bands, 1,357 irreducible k-points) on 4 vCPUs, summing to 16 s.", "BoltzTraP2, band interpolation and Boltzmann transport (24 atoms, 9 bands, 3,589 irreducible k-points): 31 s on 32 vCPUs (Intel Xeon).", "Together these used 5.6 vCPU-hours."]}}